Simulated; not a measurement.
{"formula": "ZnSiAs2", "space_group": "I-42d", "property": "point defect", "of": {"defect": "Al on Zn's site"}, "method": {"name": "r²SCAN supercell at one k-point, searched from several starting structures in PBEsol, corrected for its size, and set against HSE06's band edges", "program": "VASP 6.6.1, with our DFT code for the band edges and the permittivity, and pydefect 0.10.1 for the correction", "known_error": "Twenty donors' levels were 0.15 eV from measured ones on average, but the seven deeper than 0.1 eV were 0.4 off and the worst 1.4; formation energies were 0.5 eV off for Schottky and Frenkel pairs, nearly all in halides, and a like calculation of neutral oxygen vacancies was 0.8 eV off."}, "notes": ["Charges from +1 to −1 were calculated, in a supercell of 48 atoms whose images lie 10.4 Å apart. There, at one mean-value k-point, away from Γ, VASP relaxed nine defect structures with PBEsol, and then, with r²SCAN, the best at each charge that the defect held. A relaxation stops, often at its first step in the second functional, once it is predicted to gain under 4 meV more in the first or 8 meV in the second, and that gain is counted. One that runs out of steps may have up to 50 meV left. The size correction (after Kumagai and Oba) uses a static permittivity of 12.6.", "The remaining notes are on the crystal's structure and ground state.", "The gap in r²SCAN is typically 20 to 30% too narrow, by our tests."], "values": {"host_band_gap_eV": 1.77, "stable_charges": [1, 0], "further_charges_may_be_stable": true, "transition_levels": [{"charges": "+1/0", "above_valence_band_eV": 1.74, "below_conduction_band_eV": 0.03, "kind": "shallow donor"}], "formation_energy_with_fermi_level_at_valence_band_top_eV": {"+1": -0.34, "0": 1.39, "-1": 3.28}, "formation_energy_with_fermi_level_in_mid_gap_eV": 0.54, "growth_for_these_energies": {"favours_the_defect": "most", "chemical_potentials_from_elements_at_0_K_eV": {"Al": -1.16, "Zn": -0.78}, "in_equilibrium_with": ["solid SiAs (structure by analogy)", "solid AlAs from the Materials Project"]}}, "structure": {"cell": {"a": 5.606, "c": 10.926}, "sites": [["Zn", "4a", 0, 0, 0], ["Si", "4b", 0, 0, 0.5], ["As", "8d", 0.2628, 0.25, 0.125]], "relaxed_in": "r²SCAN", "starting_structure": "a calculated one from the Materials Project"}, "ground_state": {"method": "r²SCAN", "program": "our DFT code", "energy_above_hull_meV_per_atom": 0, "magnetic_order": "none"}, "notes_on_the_results": {"notes": ["Aligned by the mean electrostatic potential, HSE06's valence-band top lies 0.22 eV below r²SCAN's, and its conduction-band bottom 0.12 eV above r²SCAN's, whose gap is 1.43 eV with the supercell's settings. Unless it is said below, a deep level stays put while those edges move, so its depth changes by that edge's shift.", "The level (+1/0) is shallow: no deeper state of its electron was found by a search that began in PBEsol, and a hydrogen-like model with a calculated band mass of 0.37 free-electron masses binds it by roughly 0.031 eV. No negative state was found to be stable in the gap (though the crossing (+1/−1) lies only 0.04 eV inside the conduction band).", "At a charge of +1, it has 4 As at 2.46 Å, where Zn had 4 As at 2.45 Å.", "At a charge of −1 it or the atoms near it can rearrange, but the best such structure that was found misses being stable by 0.12 eV where it comes nearest: it has 4 As at 2.45 to 2.58 Å and 1 Si at 2.65 Å, where Zn had 4 As at 2.45 Å, and one Si atom has moved 1.3 Å towards the defect's site.", "At a charge of −1 each of the search's usual starting structures that settled in PBEsol left the extra electrons in its conduction band, which lies too low, or just below it, in an orbital that reaches far from the defect. In the perfect supercell, the best of nine other k-points puts the lowest empty level 0.17 eV higher than the usual one does. So three distorted starting structures were relaxed again at that k-point, whose total energies can't be set against the usual one's. The lowest structure that kept those electrons localised was relaxed in r²SCAN at the usual k-point, and kept them there too. Their orbital's largest share, 23%, is on one Si.", "With the Fermi level less than 0.34 eV above the valence-band top its energy is below zero, so it would form until it had pushed the Fermi level back.", "A DX centre isn't ruled out, since the search tried only a few distorted starting structures at a charge of −1. Only the nearest neighbours are listed, so longer bonds may be left out."]}, "run_times": {"this_property": ["Our DFT code, r²SCAN single point (8 atoms, 75 k-points): 4 s on 4 vCPUs (AMD EPYC).", "Our DFT code, HSE06 single point with band energies (8 atoms, 5×5×5 k-mesh, bands at 3 k-points): 44 s on 16 vCPUs (AMD EPYC).", "Our DFT code, r²SCAN single point with band energies (8 atoms, 5×5×5 k-mesh, bands at 4 k-points): 4 s on 4 vCPUs (AMD EPYC).", "Our DFT code, r²SCAN DFPT Γ-point phonons, permittivity and Born charges with their ground state (8 atoms, 147 k-points, 9×9×9 k-mesh for the density and further k-points of its own for the field's response): 49 s on 16 vCPUs (AMD EPYC).", "pydefect, finite-size charge corrections, 9 runs: 2 to 3 s each on 4 vCPUs (AMD EPYC), summing to 19 s.", "Its runs, timed or not, include those on the perfect crystal, and any on an element, but not those behind its hull of competing phases."]}}